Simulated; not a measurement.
{"formula": "CuAu12Al6", "space_group": "R-3", "property": "orbital make-up of the electronic states", "method": {"name": "r²SCAN, with Löwdin's projections of the states", "program": "our DFT code", "known_error": "In our tests on 61 crystals, our DFT code and VASP agreed within 0.05 eV on a centre and 1 point on a share nine times in ten, but another choice of orbitals often changes a share by 10 to 60% of itself, and typically moves a centre by 0.1 eV, or by 0.3 for an early metal's d and 0.7 for a metal's p."}, "notes": ["Our DFT code projects the states on free atoms' orbitals, made orthogonal by Löwdin's method, and our own script averages over energy, so counts and shares are approximate.", "A shell's centre is the mean energy of the middle 80% of its filled states, over all its element's atoms, and its marks are the means around their 10% and 90% points. Its count includes its share of the bonds, so a formally empty shell has one too.", "Energies are from the Fermi level, and states are counted down to −12 eV, or −17 for Al 3p. A shell may have gaps between its marks, so its centre is a mean and needn't be a level. Weight in a distant band can pull a mark far out, and the centre too.", "Densities of states are of both spins, and are converged to about 5%, except beside narrow peaks and in dips. Those at the Fermi level are averaged over about 0.1 eV, so beside a steep edge they take in its tail.", "These states are calculated without spin–orbit coupling, which would split Au 5d."], "caution": "Some of these results are doubtful; see the notes after them.", "structure": {"cell": {"a": 12.746, "c": 6.894}, "sites": [["Cu", "3a", 0, 0, 0], ["Au", "18f", 0.0333, 0.1497, 0.3277], ["Au", "18f", 0.0539, 0.237, 0.9152], ["Al", "18f", 0.0472, 0.7489, 0.4254]], "relaxed_in": "r²SCAN", "starting_structure": "a calculated one from the Alexandria database"}, "values": {"filled_shells": {"Cu 3d": {"electrons_per_atom": 9.8, "centre_eV": -2.43, "lower_mark_eV": -4.1, "upper_mark_eV": -1.8}, "Au 5d": {"electrons_per_atom": 9.7, "centre_eV": -5.17, "lower_mark_eV": -6.8, "upper_mark_eV": -3.3}, "Al 3p": {"electrons_per_atom": 2.3, "centre_eV": -4.62, "lower_mark_eV": -8.4, "upper_mark_eV": -0.8}}, "states_at_the_fermi_level_per_eV_per_atom": 0.36, "mean_states_per_eV_per_atom_in_ranges_from_the_fermi_level": {"−1.5 to 0 eV": 0.29, "−0.3 to 0 eV": 0.32, "0 to 0.3 eV": 0.36, "0 to 1.5 eV": 0.3}, "shares_at_the_fermi_level_percent": {"Al 3p": 30, "Au 5d": 18, "Cu 3d": 1, "the rest": 50}, "states_at_the_fermi_level_per_eV_per_atom_of_its_element": {"Cu 3d": 0.095, "Au 5d": 0.1, "Al 3p": 0.34}}, "ground_state": {"method": "r²SCAN", "program": "our DFT code", "energy_above_hull_meV_per_atom": 82, "magnetic_order": "none"}, "notes_on_the_results": {"notes": ["Within 1.5 eV of the Fermi level the density of states, per eV and atom and averaged over about 0.1 eV, is highest (0.38) at +0.20 eV. Within 1.5 eV of the Fermi level it is lowest (0.24) at −0.45 eV.", "The rest of the states lies in shells that aren't named, such as most elements' outer s, or in no orbital, as between the atoms. At the Fermi level it is so large that the named shells are a poor description. Most metals' empty p shells aren't projected on, so their neighbours' counts and shares take in part of that weight.", "The remaining notes are on the crystal's structure and ground state.", "The crystal's relaxation moved far from the starting structure."]}, "run_times": {"this_property": ["Our DFT code, r²SCAN single point with density of states (19 atoms, 6×6×6 k-mesh, 11×11×11 k-mesh for the density of states): 2.4 min on 16 vCPUs (Intel Xeon)."]}}